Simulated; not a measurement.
{"formula": "HfSe3", "space_group": "P2_1/m", "property": "quasiparticle band gap", "method": {"name": "G₀W₀ from r²SCAN, without phonons or spin–orbit coupling, but for the values that name the coupling", "program": "dft", "known_error": "In our tests on nine chalcogenides, nitrides and silicides of early transition metals, G₀W₀ from r²SCAN missed the measured gap by 0.15 eV on average, and was usually too wide."}, "notes": ["For the gap with spin–orbit coupling, each band edge is moved as the coupling moves it in r²SCAN.", "The DFT code gives the quasiparticle levels, and our own scripts extrapolate them in plane waves and k-points and interpolate them onto a denser mesh of k-points.", "Coordinates of k are in the reciprocal axes of the conventional cell."], "values": {"band_gap_eV": 1.21, "gap_type": "indirect", "valence_top_at": "Γ", "conduction_bottom_at": "zone-boundary point k = (0.5, 0, 0)", "least_direct_gap_eV": 1.55, "least_direct_gap_at": "zone-boundary point k = (0.5, 0, 0)", "numerical_error_eV": 0.06, "quasiparticle_weight_at_valence_top": 0.78, "quasiparticle_weight_at_conduction_bottom": 0.78, "gap_between_the_same_states_in_r²SCAN_eV": 0.54, "gap_between_the_same_states_with_bare_exchange_eV": 5.5, "band_gap_with_spin_orbit_eV": 1.09, "least_direct_gap_with_spin_orbit_eV": 1.51}, "measured": ["Measured: band gap 1.02 eV.", "Measured: optical gap 1.02 eV (ZrSe3 type, diffuse reflectance spectroscopy)."], "structure": {"cell": {"a": 5.404, "b": 3.726, "c": 9.464, "beta": 97.66}, "sites": [["Hf", "2e", 0.214, 0.25, 0.3435], ["Se", "2e", 0.047, 0.25, 0.8259], ["Se", "2e", 0.6117, 0.25, 0.8307], ["Se", "2e", 0.7372, 0.25, 0.4469]], "relaxed_in": "r²SCAN+rVV10", "starting_structure": "a calculated one from the Materials Project"}, "ground_state": {"method": "r²SCAN+rVV10", "program": "dft", "energy_above_hull_meV_per_atom": 0, "band_gap_eV": 0.52, "band_gap_with_spin_orbit_eV": 0.41, "magnetic_order": "none"}, "notes_on_the_results": {"notes": ["G₀W₀ starts from r²SCAN without rVV10, whose gap on this structure is 0.53 eV.", "On 72 k-points, with the screening and the empty bands cut off at 100 eV, G₀W₀'s gap is an unconverged 1.15 eV. Extrapolating the mesh, from 40 and 72 points, changes that by −0.02 eV. Extrapolating the basis, by runs with harder PAW files and cutoffs of up to 260 eV on a coarser mesh, and by a remainder that is fitted to higher cutoffs in small cells, changes it by +0.09 eV. The numerical error is about ±0.06 eV, mostly from the basis."]}, "run_times": {"this_property": ["G₀W₀@r²SCAN quasiparticle energies with their ground state, 2 runs (8 atoms): 19 s (40 k-points, 503 bands, 100 eV screening cutoff) and 38 s (6 k-points, 1,872 bands, 260 eV screening cutoff) on 16 vCPUs (AMD EPYC).", "G₀W₀@r²SCAN quasiparticle energies with their ground state (8 atoms, 72 k-points, 503 bands, 100 eV screening cutoff): 41 s on 60 vCPUs (Intel Xeon).", "G₀W₀@r²SCAN quasiparticle energies with their ground state, 3 runs (8 atoms, 6 k-points): from 13 s (503 bands, 100 eV screening cutoff) to 36 s (983 bands, 165 eV screening cutoff) on 4 vCPUs (AMD EPYC), summing to 68 s.", "r²SCAN+rVV10 single point with band energies, 2 runs (8 atoms, 126 k-points): 18 s (bands at 2 k-points) and 27 s (bands at 35 k-points) on 4 vCPUs (AMD EPYC).", "r²SCAN single point, 2 runs (8 atoms): 7 s (48 k-points) and 14 s (210 k-points) on 4 vCPUs (AMD EPYC).", "r²SCAN single point with band energies (8 atoms, 126 k-points, bands at 191 k-points): 7 s on 16 vCPUs (AMD EPYC).", "r²SCAN single point with band energies, 3 runs (8 atoms, 126 k-points): from 10 s (bands at 19 k-points) to 13 s (bands at 1 k-point) on 4 vCPUs (AMD EPYC), summing to 35 s.", "r²SCAN+SOC single point with band energies (8 atoms, 80 k-points, with a search for the band edges over many further k-points): 26 s on 16 vCPUs (AMD EPYC).", "Together these used 76 vCPU-minutes."]}}